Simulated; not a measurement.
{"formula": "C8H12O6P2", "space_group": "P2_1/c", "property": "spin–orbit splittings at the band edges", "method": {"name": "r²SCAN with spin–orbit coupling", "program": "dft", "known_error": "In our tests on 11 semiconductors with no atom heavier than tellurium, r²SCAN's split-off energies were typically 5% under the measured ones (in Carrier and Wei, arXiv:cond-mat/0403409), while its gaps are usually too narrow, and its spin splittings have had only one test against measurement (Sakano et al., arXiv:1205.3005)."}, "notes": ["The bands, and so the gap, were made self-consistent with spin–orbit coupling, with no atom moved.", "The crystal has an inversion, which with time reversal keeps every level twofold, so no band's spins are split.", "Coordinates of k are in the reciprocal axes of the conventional cell.", "The remaining notes are on the crystal's structure and ground state.", "In a crystal of molecules, the gap in r²SCAN+rVV10 was typically 35 to 45% narrower than by G₀W₀ in our tests."], "values": {"r²SCAN_gap_without_the_coupling_eV": 4.72, "r²SCAN_gap_with_the_coupling_eV": 4.72, "valence_top_at": "zone-boundary point k = (0.5, 0, 0)", "conduction_bottom_at": "Γ", "valence_spin_splitting_meV": 0, "valence_spin_splitting_coefficient_α_eV_Å": 0, "conduction_spin_splitting_meV": 0, "conduction_spin_splitting_coefficient_α_eV_Å": 0}, "structure": {"cell": {"a": 8.469, "b": 7.557, "c": 9.314, "beta": 119.47}, "sites": [["C", "4e", 0.0803, 0.1346, 0.1147], ["C", "4e", 0.0838, 0.5635, 0.412], ["C", "4e", 0.1633, 0.0719, 0.0279], ["C", "4e", 0.1759, 0.6337, 0.3206], ["H", "4e", 0.0822, 0.7075, 0.2102], ["H", "4e", 0.145, 0.2385, 0.2054], ["H", "4e", 0.2353, 0.5275, 0.283], ["H", "4e", 0.2913, 0.1285, 0.051], ["H", "4e", 0.3656, 0.0318, 0.5479], ["H", "4e", 0.4679, 0.6755, 0.6996], ["P", "4e", 0.3613, 0.7231, 0.9466], ["O", "4e", 0.2753, 0.5668, -0.0049], ["O", "4e", 0.4649, 0.6637, 0.8623], ["O", "4e", 0.4973, 0.6763, 0.607]], "relaxed_in": "r²SCAN+rVV10", "starting_structure": "a measured one from the Crystallography Open Database"}, "ground_state": {"method": "r²SCAN+rVV10", "program": "dft", "energy_above_hull_meV_per_atom": 65, "magnetic_order": "none"}, "notes_on_the_results": {"notes": ["Without the coupling, neither edge is a threefold level that lies clear of the other bands, so no split-off energy is given."]}, "run_times": {"this_property": ["r²SCAN single point, 2 runs (56 atoms): 6 s (3×3×3 k-mesh) and 18 s (100 k-points) on 16 vCPUs (AMD EPYC).", "r²SCAN single point with band energies, 2 runs (56 atoms, 3×3×3 k-mesh): 14 s (bands at 48 k-points) and 36 s (bands at 76 k-points) on 16 vCPUs.", "r²SCAN+SOC single point with band energies (56 atoms, 3×3×3 k-mesh, with a search for the band edges over many further k-points): 23 s on 16 vCPUs (AMD EPYC).", "Together these used 26 vCPU-minutes."]}}